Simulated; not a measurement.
{"film": "amorphous InGaZnO₄ of low density (5.24 g/cm³)", "defect": "a proton", "series": "Protons in whole cells of amorphous In–Ga–Zn oxides, from film to film", "method": "Plane-wave PAW DFT in our DFT code, at the one k-point (¼, ¼, ¼) and at the film's own fixed lattice. r²SCAN found the structures, with the middle of a smooth cutoff at 330 eV in the searches and then at 540 eV. HSE06, DD-PBE0 and HISS are single points at those structures, at 510 eV. DD-PBE0 has 1/ε∞ = 0.307 of exact exchange, by the film's calculated ε∞, and HISS is a double range-separated hybrid. An even number of electrons was relaxed without spin, and then tested for a lower magnetic state in r²SCAN, but not in the hybrids. \"HSE06, relaxed\" has each structure converged again in HSE06. The search alone was at the k-point (½, ½, ½). A site is named by the metals about its O in the perfect film. The proton was relaxed from three starts on every O, and from more on the lower ones, with no anneal of the film. The hydride was relaxed in holes throughout the cell, and again about the lowest. A minimum or a hop wasn't kept if its atoms that move over 0.5 Å are 20 or more, and form a chain across the cell, and so join their own images. A glass can relax for good when it's disturbed. So at low or limiting minima the defect was undone and the film relaxed, and any gain of over 0.05 eV was added back there, and at each minimum that is nearer to that film than to the first. That test can miss a gain, so a low site may still owe some of its depth to one. It can also find a gain that a form hadn't taken, which puts that form too high. At −1, H was also searched throughout the cell as a hydroxyl beside two electrons that metals trap, mostly by drawing two metals together as the O between them made way. That search was at (¼, ¼, ¼), and passed over any form whose undoing left the glass itself lower. Each such form has its own correction for images. It had no hops, so how fast it arises is unknown. The table's energies are r²SCAN single points at 540 eV on the search's structures. An O's lowest minimum may also be one that the search for hops came upon, and the low sites were searched hardest. The cell's lowest were relaxed again at 540 eV. A linear fit of ours, of the hybrids' energies to interatomic distances, then picked any further minima of charge +1 that a hybrid might put under the lowest, and up to three of those were converged too. One was passed over if it lay in another relaxed film, or if its own or a neighbour's undoing showed a gain in r²SCAN, or by that fit one of over half its depth in a hybrid. No value is the fit's. A formation energy has the Fermi level at the same method's conduction edge, with the atoms at rest, counts O from ½O₂ and H from ½H₂, and has Kumagai and Oba's correction for a charge's images, as the mean over the cell's converged structures at that charge. The level is the Fermi level at which the lowest forms that were found at the two charges tie, wherever they lie in the cell. It's counted from that edge, so one in the gap is negative. Lengths, charges and harmonic wavenumbers are r²SCAN's. In, Ga and Zn count as bonded to O within 2.65, 2.35 and 2.5 Å, and to H within 2.45, 2.2 and 2.25. A bond to O is broken or made if it passes that by 0.15 Å on both sides.", "film's_making": "The film is modelled by 8 cubic, periodic and stoichiometric cells of 168 atoms, with no surface and no hydrogen of their own. A learned potential cooled each from a melt, at 10 K/ps from 1,900 to 700 K, in a swollen box that it then released, which left it less dense, with wider voids. r²SCAN relaxed the cells to zero pressure, though a cube keeps a shear stress of about 1 GPa, and aged them: it put a vacancy (neutral, and +2) or a proton at each O, or a hydride beside each metal atom, relaxed, undid that and relaxed again, and kept any form that was over 0.04 eV lower with no O–O or metal–metal bond. A wider search can still find lower ones. A sputtered or ALD film isn't made so, and its structure may differ.", "known_errors": "In six cells of different compositions, r²SCAN's search for the proton went on with more starts at every O and about 70% more hops, which lowered the lowest site in one, by 0.06 eV. An anneal by a learned potential, of 32 ps at up to 900 K, then led to a deeper site in two, by 0.12 and 0.18 eV (9 and 15% of the long-range barrier), or in all six, by up to 0.5, if changes that span the cell count. None of those cells was of lowered density. Some of a site's depth in a hybrid may be a gain of the film's that r²SCAN lacks. The remaining tests were of defects at single sites in such films. Forms in five compositions were relaxed again in cells eight times as large, in r²SCAN at the lower cutoff and with no new search. Some bare vacancies then gave their electrons to the band, and fell by 0.4 to 1.5 eV (30% of r²SCAN's gap or more), so the small cell can hold forms that a film wouldn't. They were all three neutral ones whose filled level lay within 0.3 eV of the conduction edge, three of 13 from there to 0.7, and seven of nine at +1 within 0.6, but none of 13 deeper forms. With electrons kept at the defect, 39 levels moved by 0.05 eV (root mean square; 4% of that gap), and 81 formation energies by 0.06, but 20 others, in which more than five atoms move over 0.5 Å, by 0.18 (15%). At the same structures, 16 r²SCAN levels differed in VASP by 0.04 eV, and 40 formation energies by 0.07 (root mean squares; 3 and 5% of the gap). From each method's conduction edge, 29 levels lay on average 0.57 eV higher in r²SCAN than in the RPA with G₀W₀'s edge, and 0.40 higher in HSE06 (19 and 14% of G₀W₀'s gap). DD-PBE0's and HISS's differed from the RPA's by 2 and 5% of it (root mean squares), though their gaps are 17% wider. Those tests were made before the hydroxyl was searched at −1. With about twice the starts its energy stayed within 0.05 eV at 17 of 24 sites, fell at six, by up to 0.3 eV (about 25% of r²SCAN's gap), and rose at one, by 0.4. A site then also starts from the whole cell's other minima, which lowered about one in eight, by a median of 0.3 eV and up to 1.2. Others may be missed by as much. In cells eight times as large, 20 forms with two electrons trapped beside one H were relaxed again too. Five of the nine whose filled level lay over r²SCAN's conduction edge or within 0.3 eV of it gave them to the band, but none of 11 deeper ones. With their electrons kept, their levels moved by 0.05 eV (root mean square; 3% of r²SCAN's gap). With the hydroxyl, 13 r²SCAN levels differed in VASP by 0.02 eV (2% of the gap), and 11 lay on average 0.57 eV over the RPA's, HSE06's 0.36 over, DD-PBE0's 0.04 under and HISS's 0.06 over (19, 12, 1 and 2% of G₀W₀'s gap). The correction for images puts its whole charge at the H, which by a model of two point charges lowers its level by about 0.02 eV.", "lab_check": "We found no measured thermodynamic level or formation energy of this defect in an amorphous film, so those and their trends with composition are unchecked. r²SCAN and HSE06 make H a shallow donor in crystalline ZnO, In₂O₃ and β-Ga₂O₃, as H or muonium is observed to be, while DD-PBE0 and HISS put its (+1/−1) level 0.3 eV under β-Ga₂O₃'s conduction edge. In dense amorphous InGaZnO₄ each method makes the lowest H⁺ stabler than the lowest H⁻ up to the conduction edge, in all eight cells, and in HSE06 no neutral atom was stable at any of 58 sites, as measured carriers and muons imply. A hydroxyl beside two trapped electrons, which was searched after that check, is stabler than the cell's lowest H⁺ at the edge in one of them in DD-PBE0 and HISS, and in none in r²SCAN or HSE06. With no bar set, H⁻'s filled level there (at the 50 or so sites where it stood out from the valence band) was on average 27% shallower in HSE06 than a measured state that grows with H but may be OH's, and 3 to 6% deeper in HISS and DD-PBE0. Five of hydrogen's harmonic wavenumbers in crystalline ZnO and In₂O₃ were 5.3% from measured ones in r²SCAN (root mean square, with the stretches' anharmonicity taken out), which just misses our bar of 5%. HSE06's gap of amorphous InGaZnO₄ is 21% under measured ones, and DD-PBE0's and HISS's are 8 to 9% over.", "cell": {"name": "cell 8", "atoms": "In24 Ga24 Zn24 O96", "side_Å": 13.34, "film's_density_g/cm³": 5.24, "defects_per_cm³": "4e+20"}, "table_in_r²SCAN": {"columns": "the O and its metals; and at its lowest minimum, H's distances to that O and to the next in Å, the furthest move of an atom of the film in Å, and the energy. Energies are in eV, over the table's lowest.", "rows": ["72 GaZn2 0.968 2.58 0.6 0.88", "73 In3 0.981 2.19 0.7 0.97", "74 In4 0.975 2.14 0.9 1.18", "75 Ga2Zn 0.995 1.78 1.4 0.28", "76 Ga2Zn 0.974 2.29 1.7 0.89", "77 InGaZn 1.001 1.65 1.2 0.74", "78 GaZn2 0.974 2.21 0.8 0.77", "79 InGaZn 0.993 1.77 0.5 1.18", "80 GaZn2 0.970 2.46 1.1 0.67", "81 In3 0.982 1.77 0.8 0.61", "82 InGa2 0.981 2.12 0.6 1.03", "83 In4 0.992 1.88 1.1 1.84", "84 InGaZn 0.967 2.69 0.6 0.71", "85 In3Ga 1.005 1.72 2.5 1.07", "86 In2Zn 0.966 2.77 0.4 0.35", "87 Ga2Zn 0.978 2.15 0.4 1.37", "88 In2Ga 1.000 1.73 2.5 0.12", "89 In3 0.970 2.31 1.0 0.65", "90 In2Ga 0.983 1.89 0.5 1.06", "91 In2Ga2 0.984 2.01 0.8 1.47", "92 In2Ga 0.972 2.29 0.4 1.41", "93 In2Ga 0.963 3.05 0.7 0.68", "94 In2Ga 0.974 2.39 0.8 0.88", "95 In2Zn 0.983 2.13 2.5 0.50", "96 InGa2 0.973 2.34 0.2 1.66", "97 In2GaZn 0.983 2.15 0.5 1.13", "98 In3Ga 1.013 1.68 0.8 1.59", "99 In4 0.982 1.98 0.4 1.35", "100 In2Zn2 0.972 2.42 0.9 0.78", "101 InGaZn 0.996 1.78 0.3 1.15", "102 InGaZn 0.998 1.73 1.3 0.46", "103 In2Zn2 0.970 2.93 0.6 1.40", "104 In2Ga 1.012 1.68 2.5 0.27", "105 InGa2 0.980 2.10 0.4 0.77", "106 InGaZn 0.973 2.33 0.8 0.39", "107 In2Zn 1.020 1.60 1.1 0.65", "108 In2Zn2 0.969 2.64 0.9 1.34", "109 GaZn2 0.967 2.65 0.3 0.38", "110 GaZn3 0.972 2.34 1.0 0.80", "111 InZn3 0.970 2.40 0.9 1.07", "112 InGa2 0.978 1.70 1.1 1.17", "113 In2Zn2 0.978 2.25 0.6 1.75", "114 In2Ga 0.973 2.25 2.0 0.83", "115 InGaZn 0.973 2.36 1.2 0.94", "116 In2GaZn 0.997 1.73 0.9 1.14", "117 InZn2 1.000 1.71 1.1 0.55", "118 InZn3 0.982 1.84 2.5 0.47", "119 In2Zn 0.987 2.04 0.3 1.34", "120 In2Zn 0.976 2.41 1.2 0.39", "121 InGaZn 0.999 1.70 0.5 1.32", "122 In2Zn 0.970 2.80 0.2 0.98", "123 In3Ga 0.982 1.99 0.4 0.93", "124 In2Zn 1.008 1.56 0.8 0.46", "125 InGaZn 0.994 1.77 0.8 0.64", "126 In2Zn2 0.976 1.99 0.7 0.91", "127 In3Ga 1.005 1.68 0.6 1.36", "128 InGa2Zn 0.975 2.20 0.8 0.98", "129 In3 0.970 2.69 0.2 1.20", "130 InGaZn 0.972 2.64 0.2 0.73", "131 In2Ga 0.968 2.56 0.9 1.01", "132 In2Ga 0.971 2.75 0.8 1.36", "133 Ga2Zn 0.983 2.11 0.7 1.32", "134 InGaZn2 0.985 1.80 1.2 0.91", "135 Zn3 0.968 2.33 2.5 0.00", "136 InGa2 0.973 2.58 1.0 1.00", "137 InGaZn 0.974 2.54 0.8 1.11", "138 GaZn2 0.979 2.02 0.6 0.94", "139 InGaZn 0.971 2.73 0.8 1.01", "140 InGaZn 0.976 2.19 0.4 1.36", "141 Ga2Zn 0.985 1.93 0.5 1.22", "142 InZn3 0.984 1.97 1.0 0.58", "143 Ga2Zn 0.977 2.09 0.3 1.26", "144 In2Ga 0.980 2.27 0.8 0.55", "146 Ga2Zn 1.002 1.79 0.6 1.02", "147 GaZn3 1.056 1.49 0.9 1.42", "148 In2Ga 1.018 1.63 0.4 1.28", "149 InGaZn2 0.982 2.03 1.2 1.01", "150 In2Zn2 0.975 2.22 0.8 0.81", "151 InGa2 0.969 2.54 0.5 1.14", "152 Ga2Zn 1.031 1.50 0.8 0.84", "153 In2Ga 1.021 1.59 0.5 1.41", "154 Ga2Zn2 0.986 1.75 0.9 0.69", "155 Ga3 1.010 1.73 0.4 1.65", "156 Ga2Zn 0.967 2.43 1.1 0.98", "157 InGaZn 0.996 2.01 0.5 0.99", "158 Ga2Zn 0.982 1.94 0.9 0.68", "159 InGaZn 0.974 2.59 0.6 1.14", "160 InGa2 0.978 2.09 1.1 0.47", "161 GaZn3 0.988 1.82 1.1 1.06", "162 InGaZn2 1.001 1.75 1.3 1.04", "163 Ga2Zn2 0.982 1.95 1.0 1.23", "164 InGaZn 0.980 2.22 0.9 0.86", "165 InGa2 0.971 2.50 0.8 0.85", "166 InGaZn 0.974 2.27 0.8 0.90"], "mean_eV": 0.95, "standard_deviation_eV": 0.37, "mean_by_metals_eV": {"In2Zn": "0.67 at 7 sites", "InZn3": "0.71 at 3 sites", "GaZn2": "0.73 at 5 sites", "In3": "0.86 at 4 sites", "In2Ga": "0.90 at 12 sites", "InGaZn": "0.92 at 17 sites", "Ga2Zn": "0.99 at 10 sites", "InGaZn2": "0.99 at 3 sites", "InGa2": "1.01 at 8 sites", "GaZn3": "1.10 at 3 sites", "In2Zn2": "1.17 at 6 sites", "In3Ga": "1.24 at 4 sites", "In4": "1.46 at 3 sites"}}, "O_on_which_no_minimum_was_kept": {"Ga2Zn": 2}, "cell's_gap_eV": {"r²SCAN": 1.46, "HSE06": 2.59, "DD-PBE0": 3.84, "HISS": 3.47, "HSE06, relaxed": 2.65}, "lowest_at_charge_+1": [{"site": "O 135 (Zn3)", "its_metals_in_the_perfect_film_(and_how_many_O_each_has)": "Zn at 1.87 Å (3 O), Zn at 1.92 Å (4 O), Zn at 1.92 Å (4 O)", "hydrogen_is": "a hydroxyl", "hydrogen": [{"nearest_O_Å": 0.968, "next_O_Å": 2.33, "between_those_O_Å": 3.29, "nearest_O's_metals": "Zn at 1.91 Å (3 O), Zn at 1.95 Å (4 O)", "Bader_charge_e": 0.6}], "H's_wavenumbers_cm⁻¹": [3688, 928, 596], "film's_change": {"furthest_move": "Zn by 2.45 Å", "move_over_0.5_Å": "3 Zn and 7 O", "bonds_broken": "1 In–O and 4 Zn–O", "bonds_made": "1 In–O, 2 Ga–O and 1 Zn–O"}, "atoms_within_3.5_Å_xyz": "H 0.00 0.00 0.00; O -0.59 -0.06 -0.76; O 1.70 0.22 1.58; Zn 0.27 -0.40 -2.43; Zn -2.19 -1.18 -0.66; O -1.06 -0.42 2.52; O -1.49 -2.61 0.67; Ga -0.81 -2.21 2.33; Zn -2.73 0.30 2.00; In 0.51 0.66 3.32", "formation_energy_eV": {"r²SCAN": -1.29, "HSE06": -1.09, "DD-PBE0": -0.57, "HISS": -0.75, "HSE06, relaxed": -1.06}}, {"site": "O 135 (Zn3)", "its_metals_in_the_perfect_film_(and_how_many_O_each_has)": "Zn at 1.87 Å (3 O), Zn at 1.92 Å (4 O), Zn at 1.92 Å (4 O)", "hydrogen_is": "a hydroxyl", "hydrogen": [{"nearest_O_Å": 0.967, "next_O_Å": 2.89, "between_those_O_Å": 3.74, "nearest_O's_metals": "Zn at 2.03 Å (4 O), Zn at 2.08 Å (4 O), Zn at 2.11 Å (4 O)", "Bader_charge_e": 0.6}], "H's_wavenumbers_cm⁻¹": [3743, 774, 691], "film's_change": {"furthest_move": "O by 0.75 Å", "move_over_0.5_Å": "3 O and 3 Zn", "bonds_broken": "1 In–O and 2 Zn–O", "bonds_made": "1 In–O and 2 Ga–O"}, "atoms_within_3.5_Å_xyz": "H 0.00 0.00 0.00; O -0.55 -0.41 -0.68; Zn 0.51 -1.03 -2.39; Zn -1.98 0.58 -1.73; Zn -1.94 -1.88 -0.20; O 2.01 -0.35 2.05; O -0.77 -0.98 2.96; O -2.53 1.33 1.49; Zn -2.46 -0.29 2.46", "formation_energy_eV": {"r²SCAN": -1.2, "HSE06": -0.97, "DD-PBE0": -0.47, "HISS": -0.64, "HSE06, relaxed": -0.94}}], "lowest_H⁻_at_charge_−1,_from_164_starts": [{"hydrogen_is": "H on metal", "hydrogen": [{"nearest_O_Å": 2.841, "its_metals": "Zn at 1.56 Å (3 O)", "Bader_charge_e": -0.38}], "H's_wavenumbers_cm⁻¹": [1738, 534, 465], "film's_change": {"furthest_move": "Zn by 0.84 Å", "move_over_0.5_Å": "1 Zn, 2 O and 1 In", "bonds_broken": "1 In–O and 1 Zn–O", "bonds_made": "2 In–O"}, "atoms_within_3.5_Å_xyz": "H 0.00 0.00 0.00; Zn 0.25 -0.75 1.34; O -1.59 -2.19 -0.86; O 2.15 -0.25 1.96; O -0.87 -0.10 2.92; O 0.62 -0.30 -2.99; Ga -0.24 -3.13 0.04; Zn 1.29 1.40 2.52; Zn -1.52 2.03 -1.92; O -0.06 -2.64 1.78; O -0.05 2.60 1.85; O 1.46 -2.81 -0.60; In -1.16 -1.41 -2.77; O -3.29 -0.22 0.79", "formation_energy_eV": {"r²SCAN": 0.67, "HSE06": 0.56, "DD-PBE0": 0.07, "HISS": 0.28, "HSE06, relaxed": 0.52}}, {"hydrogen_is": "H on metal", "hydrogen": [{"nearest_O_Å": 2.847, "its_metals": "Zn at 1.56 Å (3 O)", "Bader_charge_e": -0.38}], "H's_wavenumbers_cm⁻¹": [1700, 544, 477], "film's_change": {"furthest_move": "Zn by 0.86 Å", "move_over_0.5_Å": "1 Zn, 1 O and 1 In", "bonds_broken": "1 In–O", "bonds_made": "1 In–O"}, "atoms_within_3.5_Å_xyz": "H 0.00 0.00 0.00; Zn 0.25 -0.79 1.33; O -1.59 -2.21 -0.85; O 2.16 -0.33 1.95; Zn -1.47 1.89 -1.82; O -0.87 -0.15 2.91; O 0.63 -0.31 -3.03; Zn 1.34 1.34 2.50; O -0.01 2.54 1.85; Ga -0.24 -3.16 0.05; O -0.06 -2.67 1.79; O 1.45 -2.83 -0.60; In -1.14 -1.45 -2.76; O -3.31 -0.26 0.78; O -2.20 0.27 -2.70", "formation_energy_eV": {"r²SCAN": 0.67, "HSE06": 0.58, "DD-PBE0": 0.09, "HISS": 0.3, "HSE06, relaxed": 0.53}}], "level_(+1/−1)_with_H⁻_alone_at_−1,_from_the_conduction_edge_eV": {"r²SCAN": 0.98, "HSE06": 0.83, "DD-PBE0": 0.32, "HISS": 0.51, "HSE06, relaxed": 0.79}, "methods_agree_on_its_sign": true, "lowest_hydroxyls_beside_two_trapped_electrons_at_charge_−1,_from_375_starts": [{"hydrogen_is": "a hydroxyl", "hydrogen": [{"nearest_O_Å": 0.991, "next_O_Å": 1.76, "between_those_O_Å": 2.73, "nearest_O's_metals": "Zn at 2.08 Å (3 O), Zn at 2.10 Å (4 O), In at 2.33 Å (5 O)", "Bader_charge_e": 0.61}], "trapped_electrons": {"of_the_highest_filled_level": "Zn with 3 O has 14% (and gains 0.41 e), Zn with 2 O has 14% (and gains 0.40 e), In with 4 O has 10% (and gains 0.42 e)", "closest_of_those_metals": "Zn–Zn at 2.59 Å, against 3.01 in the perfect film"}, "H's_wavenumbers_cm⁻¹": [3214, 1085, 981], "film's_change": {"furthest_move": "O by 2.76 Å", "move_over_0.5_Å": "9 O, 5 Zn and 2 In", "bonds_broken": "2 In–O and 4 Zn–O", "bonds_made": "3 In–O, 2 Ga–O and 2 Zn–O"}, "atoms_within_3.5_Å_xyz": "H 0.00 0.00 0.00; O -0.15 -0.68 0.71; O 0.13 1.51 -0.90; Zn -2.09 -0.58 1.43; Zn 0.86 -0.15 2.47; Zn -1.57 2.19 -0.19; O -2.68 0.50 -0.21; In -0.73 -2.79 -0.08; In 1.69 2.40 0.24; O 0.63 -2.41 -1.62; O 2.42 0.86 1.62; Ga -2.67 -0.53 -1.78; In 0.23 1.41 -3.01; O -1.45 -0.07 -3.09", "formation_energy_eV": {"r²SCAN": 0.22, "HSE06": 0.16, "DD-PBE0": -0.3, "HISS": 0.0, "HSE06, relaxed": 0.11}, "notes": ["The film doesn't go back once this form is undone, but in r²SCAN stays 1.81 eV over where it began, which could hide a gain of its own."]}, {"hydrogen_is": "a hydroxyl", "hydrogen": [{"nearest_O_Å": 0.981, "next_O_Å": 1.86, "between_those_O_Å": 2.81, "nearest_O's_metals": "Zn at 2.00 Å (4 O), In at 2.18 Å (5 O)", "Bader_charge_e": 0.6}], "trapped_electrons": {"of_the_highest_filled_level": "Zn with 2 O has 15% (and gains 0.43 e), In with 4 O has 12% (and gains 0.48 e), Zn with 3 O has 12% (and gains 0.30 e)", "closest_of_those_metals": "Zn–Zn at 2.59 Å, against 3.01 in the perfect film"}, "H's_wavenumbers_cm⁻¹": [3408, 1102, 731], "film's_change": {"furthest_move": "O by 3.14 Å", "move_over_0.5_Å": "6 O, 1 Zn and 2 In", "bonds_broken": "2 In–O and 3 Zn–O", "bonds_made": "3 In–O, 1 Ga–O and 1 Zn–O"}, "atoms_within_3.5_Å_xyz": "H 0.00 0.00 0.00; O 0.01 -0.70 0.69; O -0.12 1.67 -0.81; Zn 0.58 0.00 2.47; In -0.98 -2.52 0.02; O 0.34 -2.32 -1.64; Zn -1.81 2.28 -0.07; O 2.17 1.08 1.71; In 1.43 2.59 0.33; O -2.99 0.61 -0.07; In -0.03 1.60 -2.92; Ga 3.32 0.00 0.40; Ga -2.94 -0.35 -1.69; O 2.98 1.62 -0.72; O -1.73 0.13 -3.00", "formation_energy_eV": {"r²SCAN": 0.33, "HSE06": 0.26, "DD-PBE0": -0.17, "HISS": 0.15, "HSE06, relaxed": 0.21}, "notes": ["The film doesn't go back once this form is undone, but in r²SCAN stays 2.26 eV over where it began, which could hide a gain of its own."]}, {"hydrogen_is": "a hydroxyl", "hydrogen": [{"nearest_O_Å": 0.965, "next_O_Å": 2.63, "between_those_O_Å": 3.43, "nearest_O's_metals": "Ga at 2.02 Å (5 O), In at 2.32 Å (6 O)", "Bader_charge_e": 0.57}], "trapped_electrons": {"of_the_highest_filled_level": "In with 3 O has 40% (and gains 0.97 e)"}, "H's_wavenumbers_cm⁻¹": [3756, 707, 619], "film's_change": {"furthest_move": "O by 2.28 Å", "move_over_0.5_Å": "7 O and 1 Zn", "bonds_broken": "2 In–O and 3 Zn–O", "bonds_made": "3 In–O, 1 Ga–O and 1 Zn–O"}, "atoms_within_3.5_Å_xyz": "H 0.00 0.00 0.00; O 0.33 0.75 -0.51; O -0.57 -0.71 2.47; Ga 1.75 0.69 -1.96; In 1.69 1.99 0.91; O -2.19 -0.03 -1.76; O 0.64 -2.57 0.94; Ga -1.29 1.54 -2.01; Ga 1.18 -1.36 2.22; In -0.79 -1.60 -2.26; O -0.20 2.22 1.84; O 2.44 -0.15 1.58; Zn 1.77 -2.50 -0.68; O 2.72 -0.92 -1.42; O 0.30 1.37 -2.94; Ga -0.90 1.04 2.96; O -1.80 -2.78 -0.46; O 2.67 1.95 -0.95; In -1.44 -2.65 1.67", "formation_energy_eV": {"r²SCAN": 0.43, "HSE06": 0.33, "DD-PBE0": -0.15, "HISS": 0.16, "HSE06, relaxed": 0.28}, "notes": ["Here, in r²SCAN, the highest filled level lies over the conduction edge or within 0.3 eV of it, so in a larger cell the band may take its electrons.", "The film doesn't go back once this form is undone, but in r²SCAN stays 0.59 eV over where it began, which could hide a gain of its own."]}], "that_level_with_the_lower_of_H⁻_and_a_hydroxyl_beside_two_trapped_electrons_eV": {"r²SCAN": 0.75, "HSE06": 0.62, "DD-PBE0": 0.14, "HISS": 0.37, "HSE06, relaxed": 0.58}, "methods_agree_on_that_one's_sign": true, "notes": ["The defect was undone at 106 minima of charge +1, and gains of up to 0.14 eV were added back at 34 of all 417."], "run_times": ["rough r²SCAN relaxations of a search, in our DFT code, 174 runs (168 to 169 atoms): 198 to 3,133 s each on 4 vCPUs (AMD EPYC, Intel Xeon).", "r²SCAN single points at the search's sites, with the search for lower states, in our DFT code, 4 runs (169 atoms): 89 to 117 s each on one H200.", "r²SCAN single points at the search's sites, with the search for lower states, in our DFT code (169 atoms): 22 s on one H100.", "r²SCAN relaxation and single point, in our DFT code, 9 runs (169 atoms): 13 to 22 s each on one H200.", "single points in HSE06, DD-PBE0, HISS, with the search for lower states, in our DFT code, 22 runs (168 to 169 atoms): 39 to 83 s each on one H200.", "HSE06 relaxation and single point, in our DFT code, 10 runs (168 to 169 atoms): 22 to 33 s each on one H200.", "r²SCAN relaxation and single point, in our DFT code, 7 runs (168 to 169 atoms): 187 to 701 s each on 8 vCPUs (AMD EPYC, Intel Xeon).", "rough r²SCAN relaxations of a search, in our DFT code (168 atoms): 48 s on 8 vCPUs (AMD EPYC).", "single points in r²SCAN, HSE06, DD-PBE0, HISS, with the search for lower states, in our DFT code (168 atoms): 135 s on one H200.", "single points in HSE06, with the search for lower states, in our DFT code (168 atoms): 37 s on one H200.", "the whole cell's rough r²SCAN force constants, by finite differences, in our DFT code, 19 runs (169 atoms): 130 to 175 s each on one H200.", "r²SCAN saddle search and single point, in our DFT code, 12 runs (169 atoms): 14 to 23 s each on one H200.", "HSE06 saddle search and single point, in our DFT code, 12 runs (169 atoms): 28 to 92 s each on one H200.", "the molecule H₂ in each method, in our DFT code (2 atoms): 47 s on one H200.", "r²SCAN saddle search and single point, in our DFT code, 5 runs (169 atoms): 245 to 410 s each on 8 vCPUs (AMD EPYC, Intel Xeon).", "single points in HSE06, DD-PBE0, HISS, with the search for lower states, in our DFT code, 8 runs (169 atoms): 41 to 54 s each on one H100.", "HSE06 saddle search and single point, in our DFT code, 5 runs (169 atoms): 32 to 71 s each on one H100.", "the whole cell's rough r²SCAN force constants, by finite differences, in our DFT code, 5 runs (169 atoms): 138 to 222 s each on one H100.", "r²SCAN force constants by finite differences, in our DFT code, 9 runs (169 atoms): 12 to 24 s each on one H200.", "HSE06 relaxation and single point, in our DFT code, 3 runs (169 atoms): 25 to 35 s each on one H100.", "r²SCAN force constants by finite differences, in our DFT code, 3 runs (169 atoms): 752 to 1,144 s each on 8 vCPUs (Intel Xeon)."]}